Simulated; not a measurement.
{"formula": "La6BiP2Te3", "space_group": "C2/m", "property": "optical response and colour of a metal", "method": {"name": "r²SCAN+rVV10", "program": "dft", "known_error": "In our tests on 21 metals, its reflectance near 633 nm missed the measured one by 4 percentage points in the median, but by 19 to 28 in copper, TiN and AuAl₂, and in an earlier test by 38 in VN."}, "notes": ["The spectrum is that of independent particles, without local fields or spin–orbit coupling. The free electrons' damping isn't calculated, but taken as 0.1 eV. The transitions between bands are smeared by 0.1 eV, and their lifetimes, which would smooth peaks and dips, are left out.", "A reflectance is a flat surface's at normal incidence, and the colour is that of its mirror reflection in daylight. They and ε are means over polarisations. The film is free-standing and has that mean ε, and the sunlight is AM1.5G. The sphere is far smaller than the wavelength, and a value for a range is a mean over photon energy.", "r²SCAN+rVV10 misplaces the f levels of La, so the transitions from or to them are unreliable.", "The lowest plasmon is taken as the first energy at which ε₁ rises through zero with an ε₂ under 2, or under 5 if that zero is sharp. The strongest peak of energy loss can lie far higher."], "values": {"unscreened_plasma_energy_of_free_electrons_eV": 2.38, "least_unscreened_plasma_energy_over_polarisations_eV": 1.99, "polarisation_of_plasmon_and_onset": "in the direction in which the crystal conducts best", "lowest_plasmon_eV": 1.34, "interband_onset_eV": null, "width_of_clear_window_above_plasmon_eV": 0.0, "reflectance_percent": {"450 nm": 32, "550 nm": 28, "633 nm": 24, "650 nm": 24}, "permittivity_at_633_nm": {"ε1": 7.2, "ε2": 3.6}, "interband_ε2": {"0.5 eV": 47, "0.75 eV": 16, "1 eV": 6.8, "1.25 eV": 3.2, "1.5 eV": 1.8, "2 eV": 3.7, "3 eV": 7.7, "5 eV": 8.8}, "colour_CIELAB": {"L*": 59, "a*": -1, "b*": -6, "C*": 6}, "sunlight_absorbed_by_an_opaque_piece_percent": 64, "daylight_through_a_10_nm_film_percent": 58, "width_of_hyperbolic_range_eV": 0.0, "absorption_of_a_small_sphere_in_water_um2_per_um3": {"400 to 700 nm": 8.8, "700 to 1350 nm": 14}, "mean_interband_ε2_from_800_to_2500_nm": 11}, "structure": {"cell": {"a": 19.668, "b": 4.446, "c": 9.079, "beta": 104.25}, "sites": [["La", "4i", 0.1702, 0, 0.1139], ["La", "4i", 0.175, 0, 0.5663], ["La", "4i", 0.4869, 0, 0.7424], ["Bi", "2a", 0, 0, 0], ["P", "4i", 0.3309, 0, 0.6634], ["Te", "2c", 0, 0, 0.5], ["Te", "4i", 0.3383, 0, 0.1664]], "relaxed_in": "r²SCAN+rVV10", "starting_structure": "a calculated one from the Alexandria database"}, "ground_state": {"method": "r²SCAN+rVV10", "program": "dft", "energy_above_hull_meV_per_atom": 18, "magnetic_order": "none"}, "notes_on_the_results": {"notes": ["The free electrons' plasma energy is 2.38 eV (2.9 along b, 2.2 at 10° from a and 2.0 nearly perpendicular to the ab plane). The plasmon is given for light polarised in the direction in which the crystal conducts best. With the transitions between bands, the lowest plasmon lies at 1.34 eV, where that polarisation's ε₁ rises through zero and ε₂, with the free electrons' part, is 1.8.", "Up to 8 eV, the mean ε₂ of the transitions between bands has a local peak of 10 at 4.3 eV. For light polarised in the direction in which the crystal conducts best, the ε₂ of the transitions between bands is already over 1 at 0.3 eV, the lowest energy that is looked at, so no onset is given. It is over 1 at the plasmon, so no clear window, in which it would stay under 1, opens there.", "At 633 nm, depending on the polarisation, the reflectance runs from 23 to 26%, a contrast of 2 points by the unrounded values.", "Between 0.5 and 5 eV, a small sphere of it in water absorbs with its most prominent peak at 1.20 eV, where its cross-section for each volume is 36 μm² per μm³ and ε is −2.9 + 2.4i for the polarisation that absorbs most. By 5 eV that cross-section has risen further, to 45. The sphere's plasmon needs ε₁ near −3.5 and a small ε₂.", "From 5.74 eV to 5.96 eV, ε₁ is negative for one polarisation and positive for another, and that is the widest of several such stretches. But to count as hyperbolic it has to be larger in size than ε₂ in both, and no such range is 0.05 eV wide. Within that stretch it comes nearest at 5.88 eV, where ε is −0.34 + 8.2i at 30° from c and 0.41 + 8.8i at 44° from a."]}, "run_times": {"this_property": ["r²SCAN+rVV10 single point with independent-particle optics (12 atoms, 160 k-points, 80-point k-mesh for the optics, 245 bands, k·p interpolation between the k-points): 89 s on 16 vCPUs (AMD EPYC)."]}}